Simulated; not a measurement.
{"formula": "Ge3Se4", "space_group": "C2/m", "property": "surface energy and work function", "of": {"face": "(2 0 -1)", "termination": "Se, with Ge at 0.26 Å beneath it as cut"}, "method": {"name": "r²SCAN on a slab", "program": "dft", "known_error": "In our r²SCAN tests, work functions were 0.2 eV too low on average and up to 0.7 (37 faces of 16 crystals), and five elements' mean surface energies within 21% of measurement; compounds' are untested."}, "notes": ["The surface stress is rough: in our test on one face of a metal, it went from 0.8 to 1.9 N/m with the mesh and the thickness.", "The cut breaks 7.3 Ge–Se (2.78 Å) bonds per nm², for the two new faces together.", "The slab is bare and stoichiometric. A learned potential (PET-OMat) chose its cut and starting positions, from which r²SCAN relaxed it. A reconstruction may have been missed, and no other thickness was tried."], "caution": "Some of these results are doubtful; see the notes after them.", "values": {"surface_energy_J_per_m2": 0.12, "work_function_eV": 5.05, "tensile_surface_stress_averaged_over_directions_N_per_m": -0.1, "outer_atoms_move_out_from_slab_middle_A": {"Se": 0.05}}, "structure": {"cell": {"a": 14.49, "b": 3.759, "c": 6.601, "beta": 116.31}, "sites": [["Ge", "2a", 0, 0, 0], ["Ge", "4i", 0.261, 0, 0.2813], ["Se", "4i", 0.126, 0, 0.4556], ["Se", "4i", 0.3742, 0, 0.0332]], "relaxed_in": "r²SCAN", "starting_structure": "a calculated one from the Alexandria database", "slab": {"atoms": 21, "thickness_A": 17.6, "surface_cell": {"a": 3.76, "b": 7.56, "gamma": 75.6}}}, "ground_state": {"method": "r²SCAN", "program": "dft", "energy_above_hull_meV_per_atom": 133, "magnetic_order": "none"}, "notes_on_the_results": {"notes": ["The surface energy is so low that long-range dispersion forces, which r²SCAN lacks, may add much to it.", "The atoms of so soft a crystal can stay where the learned potential left them, with forces under the limit, so the outer atoms' moves are unsure."]}, "run_times": {"this_property": ["The learned potential PET-OMat, first guess at the structure, which DFT may not use (7 atoms): 10 s on 4 vCPUs (AMD EPYC).", "The learned potential PET-OMat, screening and relaxations of candidate slabs, 3 runs (at most 112 atoms): from 59 s (1 face) to 3.6 min (15 faces) on 16 vCPUs (AMD EPYC), summing to 6.3 min.", "r²SCAN relaxation in a fixed cell, 2 runs (cell with vacuum): 2.8 min (14 atoms, 60 k-points, 5 steps) and 3.5 min (21 atoms, 50 k-points, 7 steps) on 4 vCPUs (Intel Xeon 6975P-C).", "r²SCAN relaxation in a fixed cell, 3 runs (cell with vacuum): from 48 s (28 atoms, 30 k-points, 8 steps) to 2.6 min (42 atoms, 30 k-points, 7 steps) on 16 vCPUs (AMD EPYC), summing to 4.5 min.", "r²SCAN single point, 4 runs: from 1.9 min (7 atoms, 1,350 k-points) to 3.3 min (7 atoms, 1,440 k-points) on 4 vCPUs (Intel Xeon), summing to 10 min.", "r²SCAN single point, 6 runs: from 29 s (7 atoms, 1,320 k-points) to 68 s (14 atoms, 750 k-points) on 16 vCPUs (AMD EPYC), summing to 5.0 min.", "Together these used 5.3 vCPU-hours.", "These runs were for 5 cuts of its faces together."]}}